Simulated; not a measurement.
{"formula": "KVPO4·H2O", "space_group": "Pmn2_1", "property": "relaxed structure and formation energy", "method": {"name": "r²SCAN+U (U = 1 eV on V)", "program": "dft", "known_error": "On oxides and halides with a U in our tests, it missed measured formation enthalpies by 0.03 eV per atom and volumes by 1% on average. Its competing phases and elements may have used any of our builds. Put on one zero, their energies agreed within 0.13 meV per atom in nine of ten, but about one magnetic run in fifty ended in another state."}, "notes": ["A learned potential took the relaxation's first steps, and DFT finished it. No distortion of lower symmetry was looked for, except any that an order of spins or orbitals brings, so the crystal may be unstable against one.", "The hull is built from a list of measured and predicted phases of these elements, in the same method. Most of those were relaxed by a learned potential and then loosely by DFT, which in a few left the potential's cell as it was.", "The energies of the metals with a U, and of O₂, F₂ and Cl₂, each have a shift that is fitted to measured formation enthalpies.", "The formation energy leaves out zero-point energy, which matters with so much hydrogen.", "A label such as O1 counts that element's sites, in the structure's order.", "The formation energy is relative to bcc K, V's fitted energy, H₂ molecules, black P (measured enthalpies usually start from red P or else from white P, which lies higher) and O₂'s fitted energy.", "Our list of phases has no other structure of this formula, so none was compared.", "In our tests on oxides, the gap in r²SCAN with a U missed measured ones by 0.5 eV on average, and was about as often too wide as too narrow.", "r²SCAN+U can choose the wrong magnetic order, or give one to a crystal that really has none."], "structure": {"cell": {"a": 5.618, "b": 8.301, "c": 4.806}, "sites": [["K", "2a", 0, 0.0439, 0], ["V", "2a", 0, 0.4853, 0.132], ["H", "4b", 0.1379, 0.3011, 0.5583], ["P", "2a", 0, 0.7184, 0.5513], ["O", "2a", 0, 0.2887, 0.4363], ["O", "2a", 0, 0.6856, 0.8637], ["O", "2a", 0, 0.898, 0.4937], ["O", "4b", 0.2194, 0.6342, 0.4079]], "relaxed_in": "r²SCAN+U (U = 1 eV on V)", "before_relaxation": {"source": "a calculated one from the Open Quantum Materials Database", "space_group": "Pmn2_1", "cell": {"a": 5.557, "b": 8.13, "c": 4.763}, "sites": [["K", "2a", 0, 0.0443, 0], ["V", "2a", 0, 0.4837, 0.1365], ["H", "4b", 0.1412, 0.2953, 0.5687], ["P", "2a", 0, 0.7275, 0.5521], ["O", "2a", 0, 0.2836, 0.4432], ["O", "2a", 0, 0.6929, 0.8678], ["O", "2a", 0, 0.9113, 0.4941], ["O", "4b", 0.223, 0.6418, 0.4055]]}}, "values": {"formation_energy_eV_per_atom": -2.093, "energy_above_hull_meV_per_atom": 20, "band_gap_eV": 2.79, "gap_is_direct": false, "least_direct_gap_eV": 2.89, "density_g_per_cm3": 3.01, "volume_Å3_per_atom": 11.2, "magnetic_order": "antiferromagnetic", "kind_of_order_is_decided_in_this_method": true, "net_moment_μB_per_formula_unit": 0.0, "dimensions_of_bonding": 3, "is_polar": true, "nearest_neighbours_Å": {"H–O": 0.98, "P–O": 1.52, "V–O": 2.1, "K–O": 2.66}, "neighbours": {"K": "9 O at 2.66 to 3.39 Å [4 more O at 3.95 to 4.00 Å]", "V": "6 O (1 at 2.10, 2 at 2.15 and 3 at 2.19 Å) [VO₆ octahedron, angles 68 to 99°]", "H": "1 O at 0.98 Å, facing 1 O at 1.94 Å (O–H···O 151°)", "P": "4 O (1 at 1.52, 1 at 1.53 and 2 at 1.58 Å)", "O1": "2 H at 0.98 Å (105° apart), 1 V at 2.19 Å and 2 K at 2.92 and 3.39 Å", "O2": "1 P at 1.53 Å, 1 V at 2.10 Å (P–O–V 138°) and 1 K at 3.05 Å", "O3": "1 P at 1.52 Å and 4 K (1 at 2.66, 1 at 2.72 and 2 at 2.85 Å)", "O4": "1 P at 1.58 Å, 2 V at 2.15 and 2.19 Å and 1 K at 3.13 Å"}, "shortest_distances_of_other_pairs_Å": {"K–P": 3.44, "V–V": 3.7, "K–V": 3.72, "K–K": 3.77}, "lowest_mixture_of_other_formulas": [{"formula": "K3V3(PO4)4·H2O", "space_group": "Pnna", "share_of_atoms": 0.483, "formation_energy_eV_per_atom": -2.457}, {"formula": "K3V(PO4)2", "space_group": "P2_1/c", "share_of_atoms": 0.233, "formation_energy_eV_per_atom": -2.576}, {"formula": "V(OH)3", "space_group": "R-3", "share_of_atoms": 0.117, "formation_energy_eV_per_atom": -1.63, "structure_is_by_analogy": true}, {"formula": "H2", "share_of_atoms": 0.1}, {"formula": "VO(OH)", "space_group": "Pnma", "share_of_atoms": 0.067, "formation_energy_eV_per_atom": -2.012, "structure_is_from": "the Materials Project"}], "energy_above_that_mixture_meV_per_atom": 20}, "notes_on_the_results": {"notes": ["Through its 6 O, V shares an edge with 1 P, and corners with 4 V (V–O–V 117°) and 3 P. Through its 4 O, P shares an edge with 1 V, and corners with 3 V. That count leaves out K.", "Occupations of the d shells' natural orbitals, out of 1 for each spin, with U = 1 eV on V: V, majority 0.99 × 3, 0.13 × 2 and minority 0.11 × 2, 0.03 × 3.", "The band gap is indirect, from the zone-boundary point k = (0.5, 0.5, 0) to Γ. The least direct gap lies at Γ. Here k is in the reciprocal axes of the conventional cell."]}, "run_times": {"relaxation_and_ground_state": ["The learned potential PET-OMat, first guess at the structure, which DFT may not use (20 atoms): 14 s on 4 vCPUs (Intel Xeon).", "r²SCAN+U single point, 10 runs: from 10 s (20 atoms, 32 k-points, spin-polarised, light settings) to 37 s (40 atoms, 12 k-points, spin-polarised, light settings) on 4 vCPUs, summing to 3.9 min.", "r²SCAN+U single point, 6 runs (spin-polarised): from 6 s (40 atoms, 16 k-points, light settings) to 31 s (20 atoms, 180 k-points) on 16 vCPUs, summing to 92 s.", "r²SCAN+U relaxation, 2 runs (20 atoms, spin-polarised): 19 s (36 k-points, 7 steps) and 54 s (180 k-points, 5 steps) on 16 vCPUs (Intel Xeon).", "r²SCAN+U single point with band energies, 2 runs (20 atoms, 180 k-points, spin-polarised): 21 s (bands at 12 k-points) and 44 s (bands at 96 k-points) on 16 vCPUs (Intel Xeon).", "Together these used 78 vCPU-minutes."]}}